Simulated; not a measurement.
{"formula": "AgCuCd2F8", "space_group": "P-1", "property": "relaxed structure and formation energy", "method": {"name": "r²SCAN", "program": "dft", "known_error": "On oxides and halides in our tests, it missed measured formation enthalpies by 0.07 eV per atom and volumes by 1% on average. Its competing phases and elements may have used any of our builds. Put on one zero, their energies agreed within 0.13 meV per atom in nine of ten, but about one magnetic run in fifty ended in another state."}, "notes": ["DFT took every step of the relaxation. No distortion of lower symmetry was looked for, except any that an order of spins or orbitals brings, so the crystal may be unstable against one.", "The hull is built from a list of measured and predicted phases of these elements, in the same method. Most of those were relaxed by a learned potential and then loosely by DFT, which in a few left the potential's cell as it was.", "In our tests the cohesive energies of 22 transition metals missed by 0.4 eV per atom on average, and a compound carries its elements' errors in proportion.", "A label such as F1 counts that element's sites, in the structure's order.", "The formation energy is relative to fcc Ag, fcc Cu, hcp Cd and F₂ molecules.", "Our list of phases has no other structure of this formula, so none was compared.", "r²SCAN can choose the wrong magnetic order, or give one to a crystal that really has none."], "caution": "Some of these results are doubtful; see the notes after them.", "structure": {"cell": {"a": 3.854, "b": 5.303, "c": 7.715, "alpha": 82.69, "beta": 88.85, "gamma": 82.52}, "sites": [["Ag", "1a", 0, 0, 0], ["Cu", "1b", 0, 0, 0.5], ["Cd", "2i", 0.4961, 0.4883, 0.2564], ["F", "2i", 0.053, 0.2728, 0.7765], ["F", "2i", 0.0587, 0.2202, 0.292], ["F", "2i", 0.4117, 0.7614, 0.4723], ["F", "2i", 0.4526, 0.7466, 0.9726]], "relaxed_in": "r²SCAN", "before_relaxation": {"source": "a calculated one from the Alexandria database", "space_group": "P-1", "cell": {"a": 3.94, "b": 5.423, "c": 7.889, "alpha": 82.17, "beta": 88.38, "gamma": 82.04}, "sites": [["Ag", "1a", 0, 0, 0], ["Cu", "1b", 0, 0, 0.5], ["Cd", "2i", 0.4954, 0.4877, 0.2559], ["F", "2i", 0.0545, 0.2797, 0.7794], ["F", "2i", 0.0646, 0.2168, 0.2946], ["F", "2i", 0.403, 0.7586, 0.4722], ["F", "2i", 0.4498, 0.7458, 0.9697]]}}, "values": {"formation_energy_eV_per_atom": -2.014, "energy_above_hull_meV_per_atom": 32, "cohesive_energy_eV_per_atom": 3.34, "band_gap_eV": 1.09, "gap_is_direct": false, "least_direct_gap_eV": 1.4, "density_g_per_cm3": 5.87, "volume_Å3_per_atom": 12.92, "magnetic_order": "ferrimagnetic", "kind_of_order_is_decided_in_this_method": true, "net_moment_μB_per_formula_unit": 0.0, "dimensions_of_bonding": 3, "is_polar": false, "nearest_neighbours_Å": {"Cu–F": 1.89, "Ag–F": 2.08, "Cd–F": 2.27}, "neighbours": {"Ag": "8 F (4 at 2.08 to 2.13 and 4 at 2.67 to 2.69 Å) [distorted AgF₈ cube]", "Cu": "8 F (4 at 1.89 to 1.92 and 4 at 2.75 to 2.76 Å) [CuF₄ square, angles 84 to 96°]", "Cd": "8 F at 2.27 to 2.43 Å [CdF₈ cube]", "F1": "1 Ag at 2.13 Å, 2 Cd at 2.27 and 2.32 Å and 1 Cu at 2.75 Å", "F2": "1 Cu at 1.89 Å, 2 Cd at 2.33 and 2.43 Å and 1 Ag at 2.69 Å", "F3": "2 Cu at 1.92 and 2.76 Å and 2 Cd at 2.33 and 2.34 Å", "F4": "2 Ag at 2.08 and 2.67 Å and 2 Cd at 2.28 and 2.43 Å"}, "shortest_distances_of_other_pairs_Å": {"Cu–Cd": 3.41, "Ag–Cd": 3.52, "Cd–Cd": 3.78, "Ag–Ag": 3.85, "Cu–Cu": 3.85, "Ag–Cu": 3.86}, "lowest_mixture_of_other_formulas": [{"formula": "CdF2", "space_group": "Fm-3m", "share_of_atoms": 0.333, "formation_energy_eV_per_atom": -2.495, "structure_is_from": "the Materials Project"}, {"formula": "Ag3CuF8", "space_group": "R-3m", "share_of_atoms": 0.333, "formation_energy_eV_per_atom": -1.467, "structure_is_by_analogy": true}, {"formula": "CuCdF4", "space_group": "I4/mcm", "share_of_atoms": 0.333, "formation_energy_eV_per_atom": -2.175, "structure_is_from": "the Materials Project"}], "energy_above_that_mixture_meV_per_atom": 32}, "notes_on_the_results": {"notes": ["Through its 8 F, Ag shares edges with 2 Ag, 2 Cu and 8 Cd. Through its 8 F, Cu shares edges with 2 Ag, 2 Cu and 8 Cd. Through its 8 F, Cd shares edges with 4 Ag, 4 Cu and 4 Cd.", "Started from a learned potential's guess instead, DFT relaxes the crystal into another form, which isn't clearly lower.", "The band gap runs from the top of the valence bands at Γ in the spin of the positive moments to the bottom of the conduction bands at the zone-boundary point k = (0.5, 0.5, 0.5) in the other. The least direct gap within one spin lies at a point near k = (0.4, −0.24, 0.08). Here k is in the reciprocal axes of the conventional cell.", "Without a U, the gap in r²SCAN of a compound with moments on an open d shell can be several times too narrow."]}, "run_times": {"relaxation_and_ground_state": ["The learned potential PET-MAD, first guess at the structure, which DFT may not use (12 atoms): 10 s on 4 vCPUs (Intel Xeon).", "r²SCAN single point, 12 runs (12 atoms): from 8 s (40 k-points, light settings) to 24 s (72 k-points, spin-polarised) on 4 vCPUs (Intel Xeon), summing to 2.8 min.", "r²SCAN single point, 29 runs (spin-polarised): from 5 s (12 atoms, 90 k-points, light settings) to 54 s (24 atoms, 140 k-points) on 16 vCPUs, summing to 7.3 min.", "r²SCAN relaxation (12 atoms, 112 k-points, spin-polarised, 10 steps): 2.3 min on 16 vCPUs (Intel Xeon).", "r²SCAN relaxation, 2 runs (12 atoms, 72 k-points, spin-polarised): 10 s (6 steps) and 14 s (4 steps) on 16 vCPUs.", "r²SCAN single point with band energies, 3 runs (12 atoms, 280 k-points, spin-polarised): from 17 s (bands at 15 k-points) to 34 s (bands at 241 k-points) on 16 vCPUs (Intel Xeon), summing to 81 s.", "Together these used 3.2 vCPU-hours."]}}